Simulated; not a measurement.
{"formula": "Ti4Nb2In", "space_group": "C2/m", "property": "orbital make-up of the electronic states", "method": {"name": "r²SCAN, with Löwdin's projections of the states", "program": "our DFT code", "known_error": "In our tests on 61 crystals, our DFT code and VASP agreed within 0.05 eV on a centre and 1 point on a share nine times in ten, but another choice of orbitals often changes a share by 10 to 60% of itself, and typically moves a centre by 0.1 eV, or by 0.3 for an early metal's d and 0.7 for a metal's p."}, "notes": ["Our DFT code projects the states on free atoms' orbitals, made orthogonal by Löwdin's method, and our own script averages over energy, so counts and shares are approximate.", "A shell's centre is the mean energy of the middle 80% of its filled states, over all its element's atoms, and its marks are the means around their 10% and 90% points. Its count includes its share of the bonds, so a formally empty shell has one too.", "Energies are from the Fermi level, and states are counted down to −17 eV. A shell may have gaps between its marks, so its centre is a mean and needn't be a level. Weight in a distant band can pull a mark far out, and the centre too.", "Densities of states are of both spins, and are converged to about 5%, except beside narrow peaks and in dips. Those at the Fermi level are averaged over about 0.1 eV, so beside a steep edge they take in its tail.", "The rest of the states lies in shells that aren't named, such as most elements' outer s, or in no orbital, as between the atoms. Most metals' empty p shells aren't projected on, so their neighbours' counts and shares take in part of that weight.", "These states are calculated without spin–orbit coupling, which would split In 5p.", "The remaining notes are on the crystal's structure and ground state.", "r²SCAN can give a metal moments that are too large, or that the real one lacks, and can choose the wrong order."], "structure": {"cell": {"a": 19.418, "b": 4.678, "c": 2.866, "beta": 101.49}, "sites": [["Ti", "4i", 0.1475, 0, 0.8708], ["Ti", "4i", 0.4256, 0, 0.5167], ["Nb", "4i", 0.2857, 0, 0.6877], ["In", "2a", 0, 0, 0]], "relaxed_in": "r²SCAN", "starting_structure": "a calculated one from the Alexandria database"}, "values": {"filled_shells": {"Ti 3d": {"electrons_per_atom": 2.9, "centre_eV": -1.27, "lower_mark_eV": -2.9, "upper_mark_eV": -0.3}, "Nb 4d": {"electrons_per_atom": 4.4, "centre_eV": -1.62, "lower_mark_eV": -3.0, "upper_mark_eV": -0.4}, "In 5s": {"electrons_per_atom": 1.1, "centre_eV": -6.34, "lower_mark_eV": -8.3, "upper_mark_eV": -2.7}, "In 5p": {"electrons_per_atom": 2.7, "centre_eV": -2.81, "lower_mark_eV": -6.0, "upper_mark_eV": -0.9}}, "states_at_the_fermi_level_per_eV_per_atom": 0.95, "mean_states_per_eV_per_atom_in_ranges_from_the_fermi_level": {"−1.5 to 0 eV": 1.31, "−0.3 to 0 eV": 1.01, "0 to 0.3 eV": 1.03, "0 to 1.5 eV": 0.94}, "shares_at_the_fermi_level_percent": {"Ti 3d": 56, "Nb 4d": 27, "In 5p": 3, "the rest": 13}, "states_at_the_fermi_level_per_eV_per_atom_of_its_element": {"Ti 3d": 0.93, "Nb 4d": 0.89, "In 5s": 0.025, "In 5p": 0.22}}, "ground_state": {"method": "r²SCAN", "program": "our DFT code", "energy_above_hull_meV_per_atom": 48, "magnetic_order": "ferromagnetic"}, "notes_on_the_results": {"notes": ["Within 1.5 eV of the Fermi level the density of states, per eV and atom and averaged over about 0.1 eV, is highest (1.63) at −1.15 eV. It stays above half of that from −2.98 to +0.53 eV, which reaches beyond those 1.5 eV. Within 1.5 eV of the Fermi level it is lowest (0.75) at +0.65 eV."]}, "run_times": {"this_property": ["Our DFT code, r²SCAN single point with density of states (7 atoms, 768 k-points, 5,175-point k-mesh for the density of states, spin-polarised): 1.7 min on 16 vCPUs (AMD EPYC)."]}}